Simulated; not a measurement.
{"material": "amorphous Mg₁O₀.₈₆N₀.₁ on SiGe", "family": "amorphous insulators on silicon, germanium and other cubic channels", "design": {"channel": "SiGe", "host": "Mg", "guest": null, "share": 0.2, "nitrogen": 0.1}, "what": "one periodic stack of amorphous Mg₁O₀.₈₆N₀.₁ and SiGe(001), with two interfaces", "formula": "Mg81Ge44N10O82Si44", "method": "A stack is periodic, with two abrupt interfaces on SiGe(001), and has no native oxide, interlayer, hydrogen or fixed charge. The insulator has just enough extra anions to take the electrons of the faces' cut bonds. The channel is an unstrained, ordered cell of eight atoms, and not a random alloy. The insulator was melted and quenched between the faces by the learned potential PET-MAD, with every mass set to 25 u, under restraints that keep the channel whole, its back bonds free of anions, the anions apart and the film unpolarised. Then r²SCAN relaxed it for up to about eight steps at one k-point, with the channel's inner planes held, and lined up the two sides by the potentials at their atoms. The insulator's edges are medians over 6 cells of the glass alone, which PET-MAD quenched and r²SCAN relaxed. They are from PBE0 with 1/ε∞ of exact exchange, in one snapshot of PET-MAD's zero-point and 300 K vibrations. The channel's edges are HSE06's at r²SCAN's lattice, with the valence edge raised as spin–orbit coupling raises r²SCAN's. The code is our DFT code, but for the channel's lattice and spin–orbit shift and the glass's ε∞, which are VASP's.", "check_against_measurements": {"summary": "This method failed its check, against internal photoemission from one group on 12 channels and photoemission from seven groups on silicon. Between channels, a change in the insulator's conduction edge over the channel's valence edge was 0.68 eV off (root mean square), where 0.5 was allowed and predicting no change gives 0.70. A change of insulator was 0.69 eV off for electrons, against 0.64, and 0.87 for holes, against 0.92. Without silica, both were about twice as far off as predicting no change. Against internal photoemission, the conduction edges of insulators other than silica lay 0.5 eV too low on silicon, on average, and 0.5 eV too high on germanium. Barriers for holes were 0.7 eV too high on average, and Al₂O₃'s and HfO₂'s on silicon 0.9 to 2.3 eV too high. Nine of the alloy channels weren't compared, SiGe among them. The channel's gap, which the barrier for electrons subtracts, is unchecked, as are the density, the permittivity and the bonds.", "properties": {}}, "caveats": ["The potential feels no long-range field, and it sets where the ions near the interface end up, and so the interface's dipole. Melting eight pairs again in r²SCAN moved their mean barriers by up to 0.7 eV, and the standard errors leave that out.", "A stack has a gap if r²SCAN gives it over 0.3 eV at its one k-point. The others are averaged in, and the mean is unsound if they are the majority.", "By our own rule, a cell is partly crystallised if its cations' strongest Bragg peak is over half a perfect crystal's. Glassy ones have 0.15 to 0.4 of it, and some lie between.", "The hybrid's gaps of these glasses can miss those of real films by about 2 eV either way. Silica's is 9.9 eV against a measured 8.9 (Afanas'ev and Stesmans, 2000)."], "this_stack": {"electron_barrier_ev": 1.738, "hole_barrier_ev": 1.567, "r2scan_gap_at_one_k_point_ev": 0.097}, "mean_of_all_stacks": {"electron_barrier_ev": 1.463, "hole_barrier_ev": 1.841, "percent_with_a_gap": 70.0}, "partly_crystallised": false, "strongest_bragg_peak_of_the_cations": 0.159, "mean_atom_of_the_channel_faces": {"bonds_to_insulator_anions": 1.938, "bonds_to_insulator_cations": 0.312, "bonds_along_the_face": 0.0, "share_with_under_four_bonds": 0.062}, "largest_force_left_ev_angstrom": 0.336, "quench_ps": 14.1, "structure_from_learned_potential": {"lattice_angstrom": [[11.106, 0.0, 0.0], [0.0, 11.106, 0.0], [0.0, 0.0, 32.084]], "sites_fractional": [["Si", 0.9846, 0.9722, 0.4256], ["Ge", 0.2788, 0.2664, 0.4344], ["Si", 0.9626, 0.4788, 0.4398], ["Ge", 0.2797, 0.7679, 0.4413], ["Si", 0.4855, 0.9911, 0.4343], ["Ge", 0.7623, 0.2771, 0.4365], ["Si", 0.4905, 0.4908, 0.4316], ["Ge", 0.7662, 0.7576, 0.435], ["Si", 0.1162, 0.3767, 0.3952], ["Ge", 0.3861, 0.1272, 0.3878], ["Si", 0.1331, 0.8651, 0.39], ["Ge", 0.3804, 0.6301, 0.3903], ["Si", 0.6242, 0.3758, 0.3887], ["Ge", 0.8762, 0.1318, 0.3904], ["Si", 0.6221, 0.8774, 0.3927], ["Ge", 0.8774, 0.6137, 0.3893], ["Si", 0.0073, 0.2507, 0.3476], ["Ge", 0.2478, 0.0019, 0.3471], ["Si", 0.0043, 0.7459, 0.3473], ["Ge", 0.2429, 0.5027, 0.3494], ["Si", 0.5069, 0.2513, 0.3452], ["Ge", 0.7466, 0.0033, 0.3478], ["Si", 0.5058, 0.7515, 0.3473], ["Ge", 0.7436, 0.5015, 0.3453], ["Si", 0.1223, 0.125, 0.3029], ["Ge", 0.3778, 0.375, 0.3029], ["Si", 0.1223, 0.625, 0.3029], ["Ge", 0.3778, 0.875, 0.3029], ["Si", 0.6223, 0.125, 0.3029], ["Ge", 0.8778, 0.375, 0.3029], ["Si", 0.6223, 0.625, 0.3029], ["Ge", 0.8778, 0.875, 0.3029], ["Si", 0.0027, 0.0, 0.2596], ["Ge", 0.2472, 0.25, 0.2596], ["Si", 0.0027, 0.5, 0.2596], ["Ge", 0.2472, 0.75, 0.2596], ["Si", 0.5027, 0.0, 0.2596], ["Ge", 0.7472, 0.25, 0.2596], ["Si", 0.5027, 0.5, 0.2596], ["Ge", 0.7472, 0.75, 0.2596], ["Si", 0.1223, 0.375, 0.2164], ["Ge", 0.3778, 0.125, 0.2164], ["Si", 0.1223, 0.875, 0.2164], ["Ge", 0.3778, 0.625, 0.2164], ["Si", 0.6223, 0.375, 0.2164], ["Ge", 0.8778, 0.125, 0.2164], ["Si", 0.6223, 0.875, 0.2164], ["Ge", 0.8778, 0.625, 0.2164], ["Si", 0.0027, 0.25, 0.1731], ["Ge", 0.2472, 0.0, 0.1731], ["Si", 0.0027, 0.75, 0.1731], ["Ge", 0.2472, 0.5, 0.1731], ["Si", 0.5027, 0.25, 0.1731], ["Ge", 0.7472, 0.0, 0.1731], ["Si", 0.5027, 0.75, 0.1731], ["Ge", 0.7472, 0.5, 0.1731], ["Si", 0.1223, 0.125, 0.1298], ["Ge", 0.3778, 0.375, 0.1298], ["Si", 0.1223, 0.625, 0.1298], ["Ge", 0.3778, 0.875, 0.1298], ["Si", 0.6223, 0.125, 0.1298], ["Ge", 0.8778, 0.375, 0.1298], ["Si", 0.6223, 0.625, 0.1298], ["Ge", 0.8778, 0.875, 0.1298], ["Si", 0.0046, 0.9999, 0.0857], ["Ge", 0.2529, 0.2425, 0.0845], ["Si", 0.0049, 0.4922, 0.0862], ["Ge", 0.2485, 0.7491, 0.0889], ["Si", 0.5048, 0.0016, 0.0858], ["Ge", 0.7513, 0.2484, 0.0867], ["Si", 0.5009, 0.502, 0.0857], ["Ge", 0.742, 0.7569, 0.087], ["Si", 0.125, 0.3637, 0.0411], ["Ge", 0.3806, 0.1144, 0.0393], ["Si", 0.1345, 0.8742, 0.0445], ["Ge", 0.378, 0.6343, 0.0437], ["Si", 0.6251, 0.3775, 0.0441], ["Ge", 0.9014, 0.146, 0.0433], ["Si", 0.6258, 0.8841, 0.0399], ["Ge", 0.8798, 0.6309, 0.0497], ["Si", 0.0655, 0.2434, 0.9818], ["Ge", 0.3118, 0.9234, 0.0019], ["Si", 0.0174, 0.7346, 0.0068], ["Ge", 0.2226, 0.5303, 0.0035], ["Si", 0.5283, 0.233, 0.002], ["Ge", 0.7535, 0.0343, 0.0001], ["Si", 0.4976, 0.7594, 0.9976], ["Ge", 0.7293, 0.5394, 0.0045], ["O", 0.3709, 0.4559, 0.7961], ["O", 0.561, 0.5605, 0.4673], ["Mg", 0.3237, 0.3842, 0.5112], ["O", 0.8906, 0.8674, 0.444], ["Mg", 0.1222, 0.6043, 0.514], ["O", 0.9364, 0.818, 0.9751], ["O", 0.9445, 0.3045, 0.9615], ["Mg", 0.3773, 0.1154, 0.7407], ["Mg", 0.7508, 0.0212, 0.7974], ["Mg", 0.9954, 0.9566, 0.589], ["O", 0.6836, 0.4997, 0.5668], ["O", 0.4165, 0.4958, 0.5469], ["O", 0.8775, 0.635, 0.7307], ["Mg", 0.3817, 0.3682, 0.7435], ["Mg", 0.2167, 0.727, 0.6231], ["O", 0.4452, 0.3986, 0.63], ["Mg", 0.5288, 0.1127, 0.5829], ["Mg", 0.0368, 0.956, 0.7648], ["O", 0.0834, 0.0346, 0.8971], ["Mg", 0.0834, 0.3183, 0.8921], ["O", 0.5612, 0.0152, 0.892], ["Mg", 0.2806, 0.5819, 0.7666], ["Mg", 0.8106, 0.4921, 0.7642], ["O", 0.3891, 0.0214, 0.5642], ["N", 0.1, 0.8629, 0.8184], ["O", 0.1448, 0.5791, 0.7245], ["Mg", 0.0275, 0.6579, 0.7688], ["Mg", 0.4971, 0.7184, 0.6774], ["O", 0.1826, 0.3181, 0.8427], ["Mg", 0.564, 0.441, 0.6762], ["Mg", 0.6321, 0.688, 0.9292], ["O", 0.0108, 0.2195, 0.5235], ["O", 0.1509, 0.5999, 0.8087], ["Mg", 0.6917, 0.8977, 0.6369], ["Mg", 0.788, 0.0805, 0.5771], ["Mg", 0.9959, 0.7545, 0.6849], ["O", 0.9417, 0.3731, 0.588], ["Mg", 0.1758, 0.2393, 0.7904], ["O", 0.4936, 0.1379, 0.6392], ["O", 0.0271, 0.3439, 0.6743], ["Mg", 0.5353, 0.3951, 0.5737], ["O", 0.3548, 0.7387, 0.7758], ["O", 0.4048, 0.9579, 0.7187], ["O", 0.1796, 0.4575, 0.539], ["Mg", 0.1916, 0.8357, 0.5412], ["O", 0.0438, 0.7574, 0.902], ["O", 0.5813, 0.5603, 0.894], ["O", 0.8372, 0.9906, 0.8513], ["Mg", 0.728, 0.2671, 0.8452], ["O", 0.2923, 0.5102, 0.9534], ["O", 0.0529, 0.1159, 0.7942], ["N", 0.5447, 0.2595, 0.8315], ["N", 0.0597, 0.8262, 0.63], ["Mg", 0.0718, 0.4201, 0.7273], ["O", 0.0187, 0.5816, 0.4681], ["O", 0.617, 0.6524, 0.9899], ["Mg", 0.334, 0.3402, 0.9311], ["Mg", 0.8567, 0.9997, 0.6883], ["Mg", 0.8944, 0.2365, 0.6538], ["O", 0.3163, 0.7637, 0.5761], ["Mg", 0.0392, 0.6494, 0.8529], ["O", 0.4183, 0.5219, 0.7137], ["Mg", 0.5198, 0.7866, 0.7934], ["Mg", 0.1383, 0.9477, 0.6677], ["O", 0.8148, 0.0277, 0.946], ["O", 0.6321, 0.1371, 0.9871], ["O", 0.6818, 0.0242, 0.6892], ["O", 0.5987, 0.749, 0.7303], ["Mg", 0.1262, 0.2016, 0.6891], ["O", 0.9567, 0.3895, 0.774], ["O", 0.9002, 0.5799, 0.637], ["O", 0.7675, 0.7689, 0.5966], ["N", 0.8613, 0.3885, 0.4635], ["O", 0.1087, 0.8611, 0.72], ["Mg", 0.7052, 0.4421, 0.9052], ["Mg", 0.4129, 0.9905, 0.6591], ["Mg", 0.3615, 0.2694, 0.8462], ["Mg", 0.8981, 0.0983, 0.504], ["Mg", 0.2738, 0.5683, 0.6817], ["N", 0.0854, 0.6129, 0.9826], ["N", 0.2717, 0.213, 0.4868], ["Mg", 0.2218, 0.0053, 0.8223], ["Mg", 0.7768, 0.7837, 0.7424], ["N", 0.2542, 0.7215, 0.4929], ["Mg", 0.5018, 0.064, 0.8316], ["Mg", 0.928, 0.8122, 0.504], ["Mg", 0.9647, 0.4772, 0.9493], ["Mg", 0.7932, 0.444, 0.6124], ["O", 0.3801, 0.9007, 0.4498], ["Mg", 0.9812, 0.0909, 0.8508], ["Mg", 0.6184, 0.1844, 0.6767], ["O", 0.4784, 0.2943, 0.9606], ["O", 0.3802, 0.4254, 0.8801], ["O", 0.0297, 0.0253, 0.4695], ["Mg", 0.9244, 0.2108, 0.7625], ["Mg", 0.2958, 0.4544, 0.5913], ["Mg", 0.5163, 0.462, 0.8381], ["O", 0.1928, 0.5474, 0.629], ["Mg", 0.5375, 0.1909, 0.9075], ["Mg", 0.0984, 0.3181, 0.5618], ["O", 0.7507, 0.7655, 0.8951], ["Mg", 0.615, 0.2765, 0.7706], ["O", 0.1694, 0.2765, 0.9456], ["O", 0.6221, 0.5987, 0.6552], ["Mg", 0.9389, 0.4135, 0.8393], ["O", 0.7649, 0.4512, 0.844], ["O", 0.9265, 0.2492, 0.8705], ["O", 0.9654, 0.1273, 0.7084], ["Mg", 0.2582, 0.7551, 0.8265], ["Mg", 0.0353, 0.4688, 0.632], ["O", 0.5596, 0.7349, 0.5476], ["Mg", 0.8779, 0.3352, 0.5285], ["O", 0.3862, 0.3982, 0.4506], ["O", 0.7704, 0.1941, 0.5325], ["O", 0.4818, 0.7729, 0.9457], ["Mg", 0.8424, 0.2028, 0.9246], ["O", 0.6553, 0.4403, 0.7416], ["Mg", 0.99, 0.9727, 0.9475], ["Mg", 0.4634, 0.8633, 0.5799], ["Mg", 0.4207, 0.9203, 0.909], ["Mg", 0.6349, 0.6527, 0.5974], ["Mg", 0.3945, 0.6645, 0.5319], ["Mg", 0.2427, 0.0884, 0.5925], ["O", 0.3554, 0.175, 0.8995], ["Mg", 0.7223, 0.9464, 0.8938], ["Mg", 0.5503, 0.5791, 0.7527], ["O", 0.5191, 0.8528, 0.6388], ["O", 0.8887, 0.0694, 0.6261], ["O", 0.8911, 0.6708, 0.818], ["Mg", 0.8924, 0.7189, 0.9261], ["Mg", 0.3582, 0.2463, 0.6402], ["Mg", 0.7814, 0.6471, 0.6748], ["O", 0.3177, 0.7373, 0.6752], ["O", 0.496, 0.2416, 0.7238], ["O", 0.2746, 0.6568, 0.8788], ["Mg", 0.4024, 0.1167, 0.5133], ["O", 0.5353, 0.064, 0.4747], ["O", 0.0717, 0.0985, 0.9806], ["O", 0.76, 0.7383, 0.4917], ["O", 0.2762, 0.943, 0.9467], ["N", 0.5879, 0.9522, 0.7924], ["O", 0.696, 0.2712, 0.9072], ["O", 0.1363, 0.0024, 0.5542], ["O", 0.8684, 0.9522, 0.5392], ["O", 0.3216, 0.1309, 0.7984], ["O", 0.7685, 0.196, 0.7875], ["Mg", 0.1596, 0.8762, 0.8863], ["N", 0.2449, 0.0898, 0.6586], ["Mg", 0.407, 0.5792, 0.9089], ["O", 0.8662, 0.9133, 0.7679], ["O", 0.6445, 0.9849, 0.5805], ["Mg", 0.2192, 0.1035, 0.9293], ["Mg", 0.1349, 0.1136, 0.5058], ["Mg", 0.288, 0.825, 0.7276], ["O", 0.5868, 0.6272, 0.8096], ["Mg", 0.2432, 0.4877, 0.8456], ["O", 0.7961, 0.5414, 0.951], ["Mg", 0.7094, 0.8511, 0.5459], ["O", 0.5115, 0.2419, 0.5408], ["Mg", 0.6302, 0.1995, 0.4986], ["Mg", 0.1557, 0.6177, 0.9219], ["O", 0.0328, 0.736, 0.544], ["O", 0.726, 0.3154, 0.6523], ["Mg", 0.9378, 0.7157, 0.5978], ["Mg", 0.577, 0.9375, 0.7299], ["Mg", 0.9144, 0.8474, 0.8263], ["O", 0.8237, 0.8229, 0.6821], ["O", 0.3225, 0.906, 0.8585], ["Mg", 0.7278, 0.6317, 0.8456], ["N", 0.0338, 0.4978, 0.891], ["O", 0.2154, 0.2976, 0.7339], ["Mg", 0.6532, 0.6031, 0.5147], ["O", 0.2442, 0.2705, 0.5923]]}, "structure_after_r2scan": {"lattice_angstrom": [[11.106, 0.0, 0.0], [0.0, 11.106, 0.0], [0.0, 0.0, 32.084]], "sites_fractional": [["Si", 0.9764, 0.9711, 0.4248], ["Ge", 0.272, 0.2634, 0.4345], ["Si", 0.9566, 0.4759, 0.4392], ["Ge", 0.2705, 0.7663, 0.4423], ["Si", 0.4778, 0.9883, 0.434], ["Ge", 0.7538, 0.2711, 0.4377], ["Si", 0.4843, 0.4836, 0.4316], ["Ge", 0.7589, 0.7568, 0.4339], ["Si", 0.1122, 0.3745, 0.3947], ["Ge", 0.3811, 0.1267, 0.3873], ["Si", 0.1278, 0.8643, 0.3897], ["Ge", 0.3745, 0.6281, 0.3908], ["Si", 0.6204, 0.3725, 0.388], ["Ge", 0.8699, 0.1322, 0.3891], ["Si", 0.6166, 0.8764, 0.3921], ["Ge", 0.8701, 0.6138, 0.3887], ["Si", 0.0045, 0.2488, 0.3474], ["Ge", 0.2452, 0.9991, 0.347], ["Si", 0.0009, 0.7436, 0.3473], ["Ge", 0.2407, 0.4992, 0.3492], ["Si", 0.5041, 0.2493, 0.345], ["Ge", 0.744, 0.0001, 0.3474], ["Si", 0.5015, 0.7485, 0.3475], ["Ge", 0.7403, 0.4976, 0.3452], ["Si", 0.1223, 0.125, 0.3029], ["Ge", 0.3778, 0.375, 0.3029], ["Si", 0.1223, 0.625, 0.3029], ["Ge", 0.3778, 0.875, 0.3029], ["Si", 0.6223, 0.125, 0.3029], ["Ge", 0.8778, 0.375, 0.3029], ["Si", 0.6223, 0.625, 0.3029], ["Ge", 0.8778, 0.875, 0.3029], ["Si", 0.0027, 0.0, 0.2596], ["Ge", 0.2472, 0.25, 0.2596], ["Si", 0.0027, 0.5, 0.2596], ["Ge", 0.2472, 0.75, 0.2596], ["Si", 0.5027, 0.0, 0.2596], ["Ge", 0.7472, 0.25, 0.2596], ["Si", 0.5027, 0.5, 0.2596], ["Ge", 0.7472, 0.75, 0.2596], ["Si", 0.1223, 0.375, 0.2164], ["Ge", 0.3778, 0.125, 0.2164], ["Si", 0.1223, 0.875, 0.2164], ["Ge", 0.3778, 0.625, 0.2164], ["Si", 0.6223, 0.375, 0.2164], ["Ge", 0.8778, 0.125, 0.2164], ["Si", 0.6223, 0.875, 0.2164], ["Ge", 0.8778, 0.625, 0.2164], ["Si", 0.0027, 0.25, 0.1731], ["Ge", 0.2472, 0.0, 0.1731], ["Si", 0.0027, 0.75, 0.1731], ["Ge", 0.2472, 0.5, 0.1731], ["Si", 0.5027, 0.25, 0.1731], ["Ge", 0.7472, 0.0, 0.1731], ["Si", 0.5027, 0.75, 0.1731], ["Ge", 0.7472, 0.5, 0.1731], ["Si", 0.1223, 0.125, 0.1298], ["Ge", 0.3778, 0.375, 0.1298], ["Si", 0.1223, 0.625, 0.1298], ["Ge", 0.3778, 0.875, 0.1298], ["Si", 0.6223, 0.125, 0.1298], ["Ge", 0.8778, 0.375, 0.1298], ["Si", 0.6223, 0.625, 0.1298], ["Ge", 0.8778, 0.875, 0.1298], ["Si", 0.0108, 0.9918, 0.0869], ["Ge", 0.2488, 0.2486, 0.0846], ["Si", 0.0013, 0.4978, 0.0863], ["Ge", 0.2495, 0.7479, 0.089], ["Si", 0.501, 0.0049, 0.0864], ["Ge", 0.7544, 0.2538, 0.0842], ["Si", 0.5004, 0.5013, 0.0857], ["Ge", 0.741, 0.7579, 0.0867], ["Si", 0.124, 0.3763, 0.0412], ["Ge", 0.3752, 0.119, 0.0406], ["Si", 0.1402, 0.8748, 0.0439], ["Ge", 0.3733, 0.6293, 0.0431], ["Si", 0.6248, 0.3806, 0.0423], ["Ge", 0.8826, 0.1067, 0.0427], ["Si", 0.6126, 0.8785, 0.0408], ["Ge", 0.8822, 0.6379, 0.048], ["Si", 0.0575, 0.2582, 0.9842], ["Ge", 0.3172, 0.9299, 0.0026], ["Si", 0.0195, 0.7424, 0.0051], ["Ge", 0.2163, 0.5372, 0.0002], ["Si", 0.5179, 0.239, 0.0029], ["Ge", 0.7249, 0.0242, 0.9972], ["Si", 0.4908, 0.7534, 0.9993], ["Ge", 0.7324, 0.5421, 0.0043], ["O", 0.2993, 0.4077, 0.7947], ["O", 0.557, 0.5493, 0.4674], ["Mg", 0.311, 0.3787, 0.5121], ["O", 0.8838, 0.8648, 0.4426], ["Mg", 0.1109, 0.6011, 0.5136], ["O", 0.9417, 0.8308, 0.9738], ["O", 0.9448, 0.3174, 0.9574], ["Mg", 0.4406, 0.0871, 0.7569], ["Mg", 0.7257, 0.0282, 0.7971], ["Mg", 0.9843, 0.9537, 0.589], ["O", 0.67, 0.4995, 0.5666], ["O", 0.402, 0.4904, 0.5481], ["O", 0.9013, 0.6314, 0.7303], ["Mg", 0.3732, 0.3391, 0.7444], ["Mg", 0.2069, 0.7192, 0.6275], ["O", 0.4174, 0.401, 0.634], ["Mg", 0.5137, 0.1082, 0.5843], ["Mg", 0.0278, 0.96, 0.7609], ["O", 0.0624, 0.04, 0.9022], ["Mg", 0.0643, 0.3014, 0.8988], ["O", 0.5371, 0.9989, 0.8963], ["Mg", 0.2831, 0.5636, 0.7679], ["Mg", 0.8356, 0.5063, 0.7708], ["O", 0.3771, 0.0147, 0.564], ["N", 0.0887, 0.8754, 0.8165], ["O", 0.1587, 0.561, 0.7245], ["Mg", 0.0626, 0.6782, 0.7579], ["Mg", 0.4965, 0.7135, 0.6773], ["O", 0.158, 0.287, 0.8489], ["Mg", 0.5521, 0.4303, 0.6756], ["Mg", 0.6283, 0.6803, 0.9314], ["O", 0.0002, 0.2185, 0.5228], ["O", 0.1378, 0.6071, 0.8106], ["Mg", 0.6904, 0.893, 0.637], ["Mg", 0.774, 0.073, 0.5746], ["Mg", 0.9715, 0.7372, 0.6807], ["O", 0.9245, 0.364, 0.5911], ["Mg", 0.1767, 0.2555, 0.7889], ["O", 0.4768, 0.1379, 0.6403], ["O", 0.0018, 0.3258, 0.6761], ["Mg", 0.5211, 0.3923, 0.5752], ["O", 0.3372, 0.7337, 0.777], ["O", 0.4036, 0.9488, 0.7193], ["O", 0.1643, 0.4533, 0.5389], ["Mg", 0.1789, 0.8287, 0.544], ["O", 0.0191, 0.749, 0.8933], ["O", 0.5747, 0.5594, 0.8942], ["O", 0.8187, 0.9919, 0.8496], ["Mg", 0.7156, 0.2761, 0.8421], ["O", 0.2823, 0.5126, 0.95], ["O", 0.0524, 0.1196, 0.7945], ["N", 0.5451, 0.3111, 0.8211], ["N", 0.0458, 0.8195, 0.6299], ["Mg", 0.0718, 0.4113, 0.7259], ["O", 0.009, 0.5804, 0.4672], ["O", 0.6179, 0.6536, 0.9919], ["Mg", 0.3284, 0.348, 0.9261], ["Mg", 0.8405, 0.9798, 0.7009], ["Mg", 0.8788, 0.2411, 0.6406], ["O", 0.3045, 0.7566, 0.579], ["Mg", 0.9975, 0.6324, 0.8479], ["O", 0.4242, 0.5015, 0.7213], ["Mg", 0.5029, 0.788, 0.7899], ["Mg", 0.1036, 0.9466, 0.671], ["O", 0.7987, 0.0286, 0.9455], ["O", 0.6188, 0.1421, 0.9837], ["O", 0.677, 0.0221, 0.6886], ["O", 0.5979, 0.741, 0.7333], ["Mg", 0.115, 0.1855, 0.6882], ["O", 0.9678, 0.3795, 0.7759], ["O", 0.8859, 0.5767, 0.6394], ["O", 0.7598, 0.768, 0.5941], ["N", 0.8559, 0.384, 0.4623], ["O", 0.0971, 0.8312, 0.7219], ["Mg", 0.7032, 0.4434, 0.903], ["Mg", 0.3946, 0.9917, 0.6613], ["Mg", 0.3667, 0.2855, 0.8389], ["Mg", 0.8884, 0.0961, 0.5032], ["Mg", 0.2852, 0.542, 0.681], ["N", 0.0829, 0.6235, 0.9784], ["N", 0.264, 0.2083, 0.4865], ["Mg", 0.1996, 0.0263, 0.8171], ["Mg", 0.7878, 0.7645, 0.7492], ["N", 0.2459, 0.7197, 0.4938], ["Mg", 0.4514, 0.041, 0.8423], ["Mg", 0.917, 0.8095, 0.5035], ["Mg", 0.9627, 0.4923, 0.9447], ["Mg", 0.7755, 0.4489, 0.6125], ["O", 0.3718, 0.8972, 0.4478], ["Mg", 0.9675, 0.0916, 0.8506], ["Mg", 0.6094, 0.178, 0.6753], ["O", 0.4623, 0.2984, 0.9621], ["O", 0.3547, 0.4555, 0.8752], ["O", 0.0207, 0.0248, 0.4684], ["Mg", 0.9274, 0.2033, 0.7606], ["Mg", 0.2779, 0.4502, 0.5917], ["Mg", 0.5054, 0.4802, 0.8414], ["O", 0.1768, 0.5369, 0.6316], ["Mg", 0.5318, 0.1781, 0.915], ["Mg", 0.0849, 0.314, 0.5624], ["O", 0.734, 0.7684, 0.8957], ["Mg", 0.6328, 0.3044, 0.7648], ["O", 0.1657, 0.248, 0.9492], ["O", 0.6128, 0.5887, 0.6547], ["Mg", 0.9458, 0.3853, 0.839], ["O", 0.7802, 0.4611, 0.8443], ["O", 0.9074, 0.2428, 0.8726], ["O", 0.9866, 0.0757, 0.7119], ["Mg", 0.2327, 0.7542, 0.8253], ["Mg", 0.0194, 0.4614, 0.6359], ["O", 0.5476, 0.7317, 0.5478], ["Mg", 0.8659, 0.3318, 0.5279], ["O", 0.377, 0.3946, 0.4502], ["O", 0.7603, 0.1921, 0.532], ["O", 0.4702, 0.7534, 0.9474], ["Mg", 0.8241, 0.2054, 0.925], ["O", 0.6907, 0.4655, 0.7375], ["Mg", 0.9803, 0.9937, 0.9533], ["Mg", 0.4524, 0.8595, 0.5821], ["Mg", 0.3868, 0.8794, 0.9095], ["Mg", 0.6272, 0.6543, 0.5982], ["Mg", 0.3819, 0.6604, 0.5343], ["Mg", 0.2289, 0.0786, 0.5917], ["O", 0.3704, 0.1986, 0.8927], ["Mg", 0.7036, 0.9451, 0.8923], ["Mg", 0.5615, 0.5729, 0.7532], ["O", 0.5154, 0.8505, 0.6406], ["O", 0.8808, 0.0721, 0.6214], ["O", 0.8523, 0.6868, 0.8114], ["Mg", 0.8793, 0.7424, 0.9261], ["Mg", 0.3358, 0.2399, 0.6415], ["Mg", 0.7667, 0.6158, 0.6842], ["O", 0.3213, 0.7146, 0.6763], ["O", 0.5116, 0.2389, 0.7246], ["O", 0.2804, 0.7266, 0.8873], ["Mg", 0.3922, 0.1099, 0.5136], ["O", 0.5262, 0.0589, 0.4751], ["O", 0.0027, 0.1249, 0.9979], ["O", 0.7486, 0.7355, 0.49], ["O", 0.2737, 0.9602, 0.9498], ["N", 0.5536, 0.9678, 0.7914], ["O", 0.6785, 0.2722, 0.9048], ["O", 0.1228, 0.9959, 0.5526], ["O", 0.8542, 0.9492, 0.5367], ["O", 0.3244, 0.1398, 0.7985], ["O", 0.7678, 0.1991, 0.7852], ["Mg", 0.1293, 0.8822, 0.8815], ["N", 0.225, 0.0734, 0.655], ["Mg", 0.3957, 0.5981, 0.9092], ["O", 0.8464, 0.9236, 0.7651], ["O", 0.6303, 0.9811, 0.5799], ["Mg", 0.239, 0.0951, 0.911], ["Mg", 0.1248, 0.1107, 0.5056], ["Mg", 0.2841, 0.8151, 0.7251], ["O", 0.562, 0.6286, 0.811], ["Mg", 0.1982, 0.4623, 0.8447], ["O", 0.7907, 0.5477, 0.9489], ["Mg", 0.6957, 0.8495, 0.5446], ["O", 0.5003, 0.2377, 0.5419], ["Mg", 0.6186, 0.1959, 0.4993], ["Mg", 0.1482, 0.6308, 0.9159], ["O", 0.0195, 0.7299, 0.5433], ["O", 0.7045, 0.3151, 0.6484], ["Mg", 0.9263, 0.7099, 0.597], ["Mg", 0.5796, 0.9199, 0.7254], ["Mg", 0.9037, 0.855, 0.8238], ["O", 0.8038, 0.8074, 0.6853], ["O", 0.2924, 0.9665, 0.8648], ["Mg", 0.7085, 0.6371, 0.8456], ["N", 0.0424, 0.4889, 0.8873], ["O", 0.205, 0.2876, 0.7272], ["Mg", 0.6411, 0.6026, 0.5149], ["O", 0.2318, 0.264, 0.5911]]}, "definitions": "The barrier for holes is the channel's valence edge less the insulator's, and that for electrons is the insulator's conduction edge less the channel's. By our own rule, the glass's valence edge passes over one filled level for every 20 anions, which in oxides usually puts it 0.2 to 0.7 eV under the highest, and with nitrogen can put it further. Its conduction edge passes over up to as many empty levels that are spread over fewer than ten atoms.", "run_times": ["r²SCAN and HSE06 on the channel's crystal in our DFT code (8 atoms): 40 s on 16 vCPUs (AMD EPYC).", "melt, quench and vibrations of the glass with PET-MAD, 6 runs (133 atoms): 2,557 to 3,021 s each on 4 vCPUs (AMD EPYC).", "r²SCAN relaxation of the glass in our DFT code, 6 runs (133 atoms): 213 to 528 s each on 16 vCPUs (AMD EPYC).", "levels of the glass in our DFT code, once with HSE06 and twice with dielectric-dependent PBE0, 6 runs (133 atoms): 305 to 602 s each on 16 vCPUs (AMD EPYC).", "melt and quench of the insulator on the channel with PET-MAD, 10 runs (261 atoms): 1,072 to 2,346 s each on 16 vCPUs (AMD EPYC, Intel Xeon).", "r²SCAN relaxation of the stack in our DFT code, 10 runs (261 atoms): 134 to 624 s each on 16 vCPUs (AMD EPYC, Intel Xeon)."]}